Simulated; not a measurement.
{"formula": "PbMoO4", "space_group": "I4_1/a", "property": "dielectric response", "method": {"name": "r²SCAN perturbation theory, at 0 K", "program": "dft", "known_error": "In our tests of r²SCAN on salts of Pb or Bi, without spin–orbit coupling, the static permittivity was typically 17% from the measured one and up to 68% (12 crystals), and no electronic permittivity under 10 was compared with a measurement."}, "notes": ["The indices and the reflectance, at normal incidence, hold well below the gap and above the vibrations, and the polarisability is by Clausius and Mossotti's relation. A single permittivity is a mean over directions, and the single index and the reflectance follow from the mean electronic permittivity. The principal indices are listed lowest first, and the birefringence is their spread.", "Tensors have x along a and y in the plane of a and b, and a Born tensor is that of the atom at its site's listed position, with a row for each direction of the field.", "The listed frequencies are harmonic, at Γ and transverse, with each degenerate set given once. Stability away from Γ wasn't calculated.", "The remaining notes are on the crystal's structure and ground state.", "The gap in r²SCAN is typically 20 to 30% too narrow, by our tests.", "With spin–orbit coupling a gap in r²SCAN is usually too narrow, so it needn't be nearer the real one than the gap without."], "caution": "The crystal's structure or ground state is in some doubt; see the notes after the results.", "values": {"static_permittivity": 28.4, "electronic_permittivity": 4.91, "ionic_permittivity": 23.5, "refractive_index": 2.22, "principal_refractive_indices": [2.157, 2.246, 2.246], "birefringence": 0.089, "reflectance_below_the_gap": 0.143, "electronic_polarisability_Å3_per_formula_unit": 12.1, "static_permittivity_tensor": [[27.9, 0, 0], [0, 27.9, 0], [0, 0, 29.3]], "electronic_permittivity_tensor": [[5.05, 0, 0], [0, 5.05, 0], [0, 0, 4.65]], "born_charges_e": [{"site": "Pb", "mean": 3.94, "tensor": [[3.93, -0.14, 0], [0.14, 3.93, 0], [0, 0, 3.95]]}, {"site": "Mo", "mean": 4.92, "tensor": [[5.08, 0.14, 0], [-0.14, 5.08, 0], [0, 0, 4.59]]}, {"site": "O", "mean": -2.21, "tensor": [[-1.8, 1.14, -0.4], [1.14, -2.7, 1.28], [-0.37, 1.13, -2.14]]}], "infrared_active_frequencies_cm-1": [67, 81, 109, 257, 299, 370, 764, 766], "permittivity_that_each_adds": [7.31, 13.2, 0.51, 0.33, 0.43, 0.14, 0.43, 1.15], "other_optical_frequencies_cm-1": [60, 71, 77, 109, 177, 196, 216, 315, 316, 355, 359, 388, 758, 782, 884, 884], "highest_polar_longitudinal_frequency_cm-1": 893}, "measured": ["The measured static permittivity is 40.6, along c, at 297.5 K, by dielectric measurement at 1.59 kHz, on a single crystal (quoted by Young and Frederikse, Journal of Physical and Chemical Reference Data, 1973).", "The measured static permittivity is 34, in the basal plane, at 297.5 K, by dielectric measurement at 1.59 kHz, on a single crystal (quoted by Young and Frederikse, Journal of Physical and Chemical Reference Data, 1973).", "The measured refractive index is 2.262, for light of 632.8 nm polarised along c (quoted by Mytsyk et al., Optical Materials, 2016).", "The measured refractive index is 2.386, for light of 632.8 nm polarised in the basal plane (quoted by Mytsyk et al., Optical Materials, 2016).", "A static permittivity can change greatly with temperature where a phonon is soft.", "An index that is measured with visible or near-infrared light lies above its long-wavelength limit, and the more so the nearer the light is to the gap.", "Measured: highest zone-centre phonon 876 cm⁻¹ (tetragonal wulfenite, powder, Raman spectroscopy).", "Measured: refractive index 2.26 (at 633 nm, lower of two principal indices).", "Measured: refractive index 2.4 (wulfenite, at 589 nm, single value).", "Measured: refractive index 2.39 (at 633 nm).", "Measured: size of the birefringence 0.121 (wulfenite, at 589 nm, uniaxial negative).", "Measured: size of the birefringence 0.121 (wulfenite, at 589 nm).", "Measured: static permittivity 34 (in the basal plane, 297.5 K)."], "structure": {"origin_choice": 2, "cell": {"a": 5.455, "c": 12.065}, "sites": [["Pb", "4a", 0, 0.25, 0.125], ["Mo", "4b", 0, 0.25, 0.625], ["O", "16f", 0.1385, 0.0166, 0.7063]], "relaxed_in": "r²SCAN", "starting_structure": "a measured one from the Crystallography Open Database"}, "ground_state": {"method": "r²SCAN", "program": "dft", "energy_above_hull_meV_per_atom": 0, "magnetic_order": "none"}, "notes_on_the_results": {"notes": ["Of the 23.5 that the ions add to the mean permittivity, 13.2 comes from the vibration at 81 cm⁻¹ (kinetic energy 36% Pb, 35% O and 30% Mo) and 7.31 from that at 67 cm⁻¹ (43% Pb, 35% Mo and 22% O). The polar vibrations' mean frequency, weighted by what each adds and taken over inverse squares, is 80 cm⁻¹.", "The lowest optical vibration's kinetic energy is 96% Pb, and the highest one's 100% O.", "The structure's symmetry forbids piezoelectricity.", "The remaining notes are on the crystal's structure and ground state.", "Learned potentials relaxed some other structures of this formula and put them higher, and DFT didn't calculate them, so one may still be lower."]}, "run_times": {"this_property": ["r²SCAN DFPT Γ-point phonons, permittivity and Born charges with their ground state (12 atoms, 75 k-points, further k-points of its own for the field's response): 21 s on 16 vCPUs (AMD EPYC)."]}}